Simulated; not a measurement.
{"formula": "HfNiCu", "space_group": "Cmmm", "property": "orbital make-up of the electronic states", "method": {"name": "r²SCAN, with Löwdin's projections of the states", "program": "our DFT code", "known_error": "In our tests on 61 crystals, our DFT code and VASP agreed within 0.05 eV on a centre and 1 point on a share nine times in ten, but another choice of orbitals often changes a share by 10 to 60% of itself, and typically moves a centre by 0.1 eV, or by 0.3 for an early metal's d and 0.7 for a metal's p."}, "notes": ["Our DFT code projects the states on free atoms' orbitals, made orthogonal by Löwdin's method, and our own script averages over energy, so counts and shares are approximate.", "A shell's centre is the mean energy of the middle 80% of its filled states, over all its element's atoms, and its marks are the means around their 10% and 90% points. Its count includes its share of the bonds, so a formally empty shell has one too.", "Energies are from the Fermi level, and states are counted down to −12 eV, or −17 for Hf 5d. A shell may have gaps between its marks, so its centre is a mean and needn't be a level. Weight in a distant band can pull a mark far out, and the centre too.", "Densities of states are of both spins, and are converged to about 5%, except beside narrow peaks and in dips. Those at the Fermi level are averaged over about 0.1 eV, so beside a steep edge they take in its tail.", "The rest of the states lies in shells that aren't named, such as most elements' outer s, or in no orbital, as between the atoms. Most metals' empty p shells aren't projected on, so their neighbours' counts and shares take in part of that weight.", "These states are calculated without spin–orbit coupling, which would split Hf 5d."], "structure": {"cell": {"a": 4.597, "b": 8.175, "c": 4.579}, "sites": [["Hf", "2a", 0, 0, 0], ["Hf", "2c", 0.5, 0, 0.5], ["Ni", "4i", 0, 0.3345, 0], ["Cu", "4j", 0, 0.1756, 0.5]], "relaxed_in": "r²SCAN", "starting_structure": "a calculated one from the Alexandria database"}, "values": {"filled_shells": {"Hf 5d": {"electrons_per_atom": 3.3, "centre_eV": -2.72, "lower_mark_eV": -5.0, "upper_mark_eV": -0.6}, "Ni 3d": {"electrons_per_atom": 8.8, "centre_eV": -1.86, "lower_mark_eV": -3.3, "upper_mark_eV": -0.9}, "Cu 3d": {"electrons_per_atom": 9.6, "centre_eV": -3.67, "lower_mark_eV": -4.6, "upper_mark_eV": -2.5}}, "states_at_the_fermi_level_per_eV_per_atom": 0.34, "mean_states_per_eV_per_atom_in_ranges_from_the_fermi_level": {"−1.5 to 0 eV": 1.06, "−0.3 to 0 eV": 0.34, "0 to 0.3 eV": 0.34, "0 to 1.5 eV": 0.39}, "shares_at_the_fermi_level_percent": {"Hf 5d": 44, "Ni 3d": 22, "Cu 3d": 5, "the rest": 29}, "states_at_the_fermi_level_per_eV_per_atom_of_its_element": {"Hf 5d": 0.44, "Ni 3d": 0.22, "Cu 3d": 0.049}}, "ground_state": {"method": "r²SCAN", "program": "our DFT code", "energy_above_hull_meV_per_atom": 63, "magnetic_order": "none"}, "notes_on_the_results": {"notes": ["Within 1.5 eV of the Fermi level the density of states, per eV and atom and averaged over about 0.1 eV, is highest (2.36) at the lower end of that range. Within 1.5 eV of the Fermi level it is lowest (0.23) at +0.55 eV.", "The remaining notes are on the crystal's structure and ground state.", "The crystal lies 63 meV per atom above another structure of this formula, one built by analogy with a form of ScNiCu, in space group Cmcm."]}, "run_times": {"this_property": ["Our DFT code, r²SCAN single point with density of states (6 atoms, 648 k-points, 3,584-point k-mesh for the density of states): 26 s on 16 vCPUs (Intel Xeon)."]}}